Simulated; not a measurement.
{"title": "Selective deposition: Ru(EtCp)₂ [bis(ethylcyclopentadienyl)ruthenium] on a layer of the inhibitor SiMe₃(NMe₂) [(dimethylamino)trimethylsilane] on bare amorphous HfO₂", "layer": {"each_molecule_binds_by": "SiMe₃(NMe₂) → SiC₃H₉* + C₂H₆N*", "molecules_in_the_full_cell": 1, "molecules_per_nm2": 0.8, "note": "The layer is taken as given here, whether or not it would form and last at a process's temperature."}, "notation": "A star marks what is bound to the surface, and an inhibitor's group is written as its formula in square brackets.", "series": [{"series": "Selective deposition: Ru(EtCp)₂ [bis(ethylcyclopentadienyl)ruthenium] on a layer of SiMe₃(NMe₂) [(dimethylamino)trimethylsilane] on each surface", "what_changes": "the surface"}, {"series": "Selective deposition: each precursor on a layer of SiMe₃(NMe₂) [(dimethylamino)trimethylsilane] on bare amorphous HfO₂", "what_changes": "the precursor"}, {"series": "Selective deposition: Ru(EtCp)₂ [bis(ethylcyclopentadienyl)ruthenium] on a layer of each inhibitor on bare amorphous HfO₂", "what_changes": "the inhibitor"}], "method": {"slab": "The slab was cut from a glass that the learned potential PET-MAD-S 1.6 quenched from the melt, and that r²SCAN+rVV10 relaxed to zero stress. Its lower part is held, and carries three split water molecules. That potential placed the water, and annealed the slab, and r²SCAN+rVV10 then chose among several forms. Learned potentials proposed the layer's packing. For this record DFT relaxed all but the 49 held atoms of the slab's 115 (Hf₂₈SiC₅H₂₁NO₅₉), in a periodic cell of 11.05 by 10.82 Å at 92° (1.19 nm²) that is 32.5 Å high.", "dft": "Plane-wave PAW DFT, with a cutoff of 540 eV (around which the plane waves fade out), the Γ point alone, Gaussian smearing of 0.01 eV and a dipole correction. Each gas is one molecule in a box, at the same cutoff. Structures were converged on r²SCAN+rVV10's own forces, to 0.05 eV/Å, or at worst 0.1, unless a doubt says otherwise, by our optimiser, in which a learned potential only chooses the next point. Each energy is then a single point with a search for lower electronic states, magnetic ones included. The values in HSE06-D3(BJ), optB88-vdW and rev-vdW-DF2 are such single points on r²SCAN+rVV10's structures, and not those methods' own minima or saddles.", "search": "The structures were proposed by the potential PET-MAD (PET-MAD-S 1.6, learned from r²SCAN without spin), with D3(BJ) added. For binding, the whole precursor was dropped on the layer from up to 32 starts, and the lowest were briefly annealed with the layer. A reaction's own start counts as bound too, unless the potential's way in to it has a hump that would hinder it. A lower start behind such a hump is noted, or listed as a reaction if it binds by over 1.8 eV. Each search's energies count from the lowest, in DFT, of a few forms of the layer alone, among them any lower one that it had itself made. These reactions were searched, unless a note says otherwise: the sort that is fastest on the clean face and up to two others, at the roomiest places that the layer leaves, and the likeliest of a few sorts of attack on the inhibitor. For each, the precursor was lowered into the layer from up to 32 starts, held with its bonds half made, and annealed. The lowest structures were climbed to saddles, or scanned along those bonds. Where the top was low, the precursor was also drawn back out by stages, to look for a higher point on its way in. DFT then converged the best path's top and its products, but didn't follow the path between them. A saddle has a negative curvature in DFT along the reacting bonds, and may have soft unstable motions besides. Where none was reached, the top is a structure that springs held, without the springs' energy, which can lie above or below the true saddle. Where the way in has a top too, the values are for the one whose free energy at 500 K is estimated to be higher, and each rate takes whichever is higher by its own method and temperature. A second learned potential also annealed some of the best structures, and its structure is used where DFT found that clearly lower. A lower pose or path, or another reaction altogether, may exist.", "warnings": "The optimiser's points go through the program's interface for dynamics, which can warn of a trajectory's energy whenever the search jumps to an unrelated structure. A real change of electronic state at a given structure shows against its single point, and is then listed as a doubt.", "states": "All of these are r²SCAN+rVV10's, unless a key names another method. An atom's number is its place in the cell, and a bonded neighbour is any atom within about 1.3 times the sum of the covalent radii, which at a saddle can be a mere contact. Energies count from the surface before the step, with any arriving gas far away. A slab's gap and edges are those of the whole thin slab at its k-points, surface states and underside included, so they aren't the material's own. The dipole is the whole cell's, and is positive where its positive end is on top. The room above a site is the mean distance to the inhibitors' nearest heavy atom from points 1.5, 3 and 4.5 Å above it, each counted up to 6 Å. Positions are those of the precursor and the atoms that hold it, with the vacuum along +z.", "rates": "Rates are by transition-state theory, from each named method's energies on r²SCAN+rVV10's structures, with a value for each temperature. The spread is the range of the methods' logarithms. rev-vdW-DF2 and optB88-vdW are close kin, so their agreement shows little. Gases are ideal, with their translation, rigid rotation, symmetry number and spin. Estimated vibrations come from a rule of ours, which turns a gas's rigid motions into soft vibrations and is fitted to calculated ones, so their prefactors are only typical ones. On 919 calculated states, most of them outside that fit, it misses the free energy's thermal part by 12% on average (about 13-fold in a rate at 280 °C), and by far more with bulky ligands, so it's shifted to match a like calculated state where there is one. For a bulky precursor that is bonded or reacting on an insulator's layer, that shift instead comes from fits of ours to how tightly its structure is held, made on about 4,000 calculated states. With each face left out in turn, they miss those states' thermal part by 5% on average (about threefold in a rate at 250 °C). They're less sure in the most crowded states, and at a top that is no saddle. Every site is taken to cover 0.2 nm², to match the calculated one, to ignore its neighbours and to trap each molecule that strikes it while it's empty. Desorption follows from that by detailed balance. “At once” marks a constant over kT/h, about 10¹³ s⁻¹, where this theory fails and no spread is given. A reaction's rate is how fast an unreacted site is converted for good, if that were its only reaction. A product can fall back until its by-product leaves, or until a further step uses it up, which is assumed to take a second. Only the time that a site spends unreacted is counted, so a rate can exceed that step's. The rate includes the wait for a molecule, so it can't exceed the collisions, and methods that all reach that limit may still differ on the barrier. Tunnelling, other conformers and a weakly bound molecule's free gliding are left out, so the spread isn't the whole error. These are single steps on an ideal face, and not rates of growth."}, "known_errors": ["This method's transition states missed our check against measurements: r²SCAN+rVV10 put 18 of 19, mostly of small molecules on silicon and metals, lower against the gas than experiments do, and was off by 0.38 eV on average (76% of their mean size, or 3.7 decades in a rate at 250 °C), and rev-vdW-DF2 by 0.30 eV (59%). A second check judged r²SCAN+rVV10's mean errors by pass marks that we fixed beforehand. Its measurements are mostly of small molecules, and its desorptions mostly of weakly bound ones, near 200 K. The 55 free-energy barriers to desorption from metals were 22% off, mostly too high, which passes, but is no better than guessing one value for all (rev-vdW-DF2 was 30% off, mostly too low, and misses). Without Au and Ag r²SCAN+rVV10's error is 32%, which would miss. The 31 on bare oxides and graphite were 18% off, which passes (rev-vdW-DF2 was 29% off, and misses). The 20 prefactors of desorption were 1.5 decades off, mostly too high, which only just passes, but is no better than guessing one value for all. The 16 free-energy barriers to a first reaction on metals were 26% off, mostly too low, which misses (rev-vdW-DF2 was 26% off, mostly too low, and misses). The 14 free-energy barriers to a layer's decomposition on metals were 51% off, mostly too high, which misses, and is no better than guessing one value for all (rev-vdW-DF2 was 50% off, and misses). The worst was four times too high, in a perfect layer that left its fragments no free site, and 3 more layers gave no value. The 10 chances that a precursor reacts at a collision were 4.2 decades off, too high in 8, which misses, and is no better than guessing one value for all (rev-vdW-DF2 was 4.0 decades off, too high in 8, and misses). About half of those references are our estimates from the dose that saturates a face, whereas the calculation is for its best site. The 12 chances that H₂ or CH₄ reacts at a collision with a metal were 1.6 decades off, too high in 12, which passes (rev-vdW-DF2 was 1.0 decades off, too high in 10, and passes). The 43 full layers' densities were 27% off, which misses. On metals the outcome was right for 42 of 43 molecules that react on heating, and 18 of 27 that leave whole, which misses. Another 5 of its slowest cases hadn't ended. No rate was checked for a precursor of Mo, Ru or Hf, on a native oxide, or for any precursor on a layer.", "The layer is one packing in a small periodic cell, on an ideal slab, and a missing molecule repeats in every cell. A real layer has a range of gaps, and boundaries and dirt, and can spread aside to make room. A co-reactant can also change it, as by hydrolysing a silane's remaining ligands. So these numbers don't say whether a real film grows. No barrier in a layer has been checked against a measurement.", "Forty cases on layers were searched again, from another seed and with twice the effort. In r²SCAN+rVV10, 76 bound states moved by 0.06 eV on average (5% of the binding), and three were lower by 0.2 to 0.9 eV. 126 reactions' tops moved by 0.15 eV (13% of their mean distance from the gas's level): 12 were lower by 0.2 to 1.3 eV, and 14 higher by 0.2 to 1.0. So the fastest rate at 250 °C moved over a hundredfold on 17 of 75 faces. Both searches share their potentials and their rules for sites, and can miss the same path.", "Outside the rates, energies are electronic ones, extrapolated to no smearing, with no zero-point, thermal or entropy terms and no spin–orbit coupling. They hold for this slab and coverage, and the slab's size wasn't varied for this case.", "These are calculated steps on ideal slabs, and no forecast of whether or where a film grows, even where the methods agree. A rule that we built on such steps called 22 of 50 published cases of selective deposition rightly (44%), where always saying “no selectivity” gets 25."], "doubts": ["This is one patch of 1.2 nm² of one glass, whose sites differ from each other and from other patches'."], "on_the_full_layer": {"the_layer_alone": {"room_above_the_roomiest_site_Å": 4.8, "gap_eV": {"r²SCAN+rVV10": 2.89, "HSE06-D3(BJ)": 3.84}, "band_edges_from_the_vacuum_eV": {"r²SCAN+rVV10": {"highest_filled": -4.65, "lowest_empty": -1.76}, "HSE06-D3(BJ)": {"highest_filled": -5.23, "lowest_empty": -1.38}}, "dipole_e_Å": 0.24}, "binding": {"value": {"quantity": "adsorption energy of the whole precursor, which is negative where it binds", "eV": {"r²SCAN+rVV10": -1.13, "HSE06-D3(BJ)": -1.35, "optB88-vdW": -1.3, "rev-vdW-DF2": -0.93}, "agreement": "The slab's 4 methods with dispersion agree on the sign, and span 0.42 eV, or 37% of r²SCAN+rVV10's value."}, "held_by": "no bond or hydrogen bond, going by distances", "shortest_distances_Å": {"its C to the face's Hf": 3.17}, "height_of_its_Ru_above_the_undisturbed_layer's_highest_heavy_atom_Å": 0.3, "bader_charge_of_the_bound_molecule_e": 0.0}, "reactions": [{"sort": "scission of its Ru–EtCp bond", "equation": "Ru(EtCp)₂ → Ru(EtCp)* + EtCp*", "outcome": "Its products didn't keep their bonds as DFT relaxed them."}, {"sort": "an attack at the N that anchors the inhibitor, with a ligand going to the face's Hf", "equation": "[C₂H₆N]* + Ru(EtCp)₂ → EtCp* + [C₂H₆N]Ru(EtCp)"}], "rates": {"celsius": [150, 250, 350], "gas_pressure_Pa": 10, "log10_collisions_with_a_site_per_second": [4.2, 4.1, 4.1], "the_whole_molecule": {"vibrations": "estimated", "entropy_of_adsorption_J_per_mol_K_at_250_C_and_1_bar": -198, "desorption": {"log10_prefactor_per_second_at_250_C": 18.2, "arrhenius_activation_energy_eV_at_250_C": {"r²SCAN+rVV10": 1.01, "rev-vdW-DF2": 0.82, "optB88-vdW": 1.19, "HSE06-D3(BJ)": 1.23}, "log10_rate_constant_per_second": {"r²SCAN+rVV10": [6.1, 8.5, 10.0], "rev-vdW-DF2": [8.5, 10.4, 11.6], "optB88-vdW": [4.1, 6.8, 8.6], "HSE06-D3(BJ)": [3.5, 6.4, 8.3], "spread": [5.0, 4.0, 3.3]}}, "log10_share_of_sites_taken_if_it_did_not_react": {"r²SCAN+rVV10": [-2.0, -4.3, -5.9], "rev-vdW-DF2": [-4.3, -6.2, -7.5], "optB88-vdW": [-0.2, -2.7, -4.5], "HSE06-D3(BJ)": [-0.1, -2.2, -4.2], "spread": [4.2, 4.0, 3.3]}}, "reactions": [{"equation": "[C₂H₆N]* + Ru(EtCp)₂ → EtCp* + [C₂H₆N]Ru(EtCp), where the inhibitor's group is in square brackets", "vibrations": "estimated", "over_its_transition_state_from_the_bound_molecule": {"log10_prefactor_per_second_at_250_C": 13.9, "arrhenius_activation_energy_eV_at_250_C": {"r²SCAN+rVV10": 3.71, "rev-vdW-DF2": 3.62, "optB88-vdW": 3.56, "HSE06-D3(BJ)": 3.93}, "log10_rate_constant_per_second": {"r²SCAN+rVV10": [-30.3, -21.8, -16.1], "rev-vdW-DF2": [-29.2, -21.0, -15.4], "optB88-vdW": [-28.5, -20.4, -14.9], "HSE06-D3(BJ)": [-32.9, -24.0, -17.9], "spread": [4.4, 3.6, 3.0]}}, "log10_chance_that_a_colliding_molecule_reacts_before_it_leaves": {"r²SCAN+rVV10": [-36.4, -30.3, -26.1], "rev-vdW-DF2": [-37.7, -31.3, -27.0], "optB88-vdW": [-32.5, -27.2, -23.5], "HSE06-D3(BJ)": [-36.5, -30.3, -26.1], "spread": [5.2, 4.1, 3.5]}, "log10_rate_per_site_per_second": {"r²SCAN+rVV10": [-32.2, -26.2, -22.0], "rev-vdW-DF2": [-33.5, -27.2, -22.9], "optB88-vdW": [-28.7, -23.0, -19.4], "HSE06-D3(BJ)": [-33.0, -26.2, -22.0], "spread": [4.8, 4.2, 3.5]}}]}}, "run_times": ["annealing of the layer with the learned potential PET-MAD and D3(BJ) (115 atoms): 372 s on 16 vCPUs (AMD EPYC).", "search for the precursor's poses on the layer with the learned potential PET-MAD and D3(BJ) (148 atoms): 815 s on 16 vCPUs (Intel Xeon).", "search for the precursor's reaction in the layer with the learned potential PET-MAD and D3(BJ), 2 runs (148 atoms): 3,315 to 3,396 s each on 16 vCPUs (AMD EPYC).", "r²SCAN+rVV10 relaxation of a molecule in the DFT code, with the learned potential PET-MAD choosing the steps, 4 runs (26 to 33 atoms): 48 to 601 s each on 16 vCPUs (AMD EPYC, Intel Xeon).", "r²SCAN+rVV10 single point of a molecule in the DFT code, with a search for lower electronic states, 2 runs (26 to 33 atoms): 36 to 234 s each on 16 vCPUs (AMD EPYC, Intel Xeon).", "r²SCAN+rVV10 relaxation, with the learned potential PET-MAD choosing the steps, 9 runs (115 to 148 atoms): 63 to 817 s each on 16 vCPUs (AMD EPYC, Intel Xeon).", "anneals by molecular dynamics, and relaxations with a learned potential, and not DFT, 2 runs (148 atoms): 71 to 73 s each on one shared H100.", "r²SCAN+rVV10 single point, with a search for lower electronic states, 4 runs (115 to 148 atoms): 143 to 396 s each on 16 vCPUs (Intel Xeon).", "r²SCAN+rVV10 search for a saddle in the DFT code, with the learned potential PET-MAD choosing the steps, 2 runs (148 atoms): 873 to 1,300 s each on 16 vCPUs (Intel Xeon).", "rev-vdW-DF2 single point, with a search for lower electronic states (115 atoms): 77 s on 16 vCPUs (AMD EPYC).", "optB88-vdW single point, with a search for lower electronic states (115 atoms): 69 s on 16 vCPUs (AMD EPYC).", "HSE06-D3(BJ) single point, with a search for lower electronic states (115 atoms): 415 s on 16 vCPUs (AMD EPYC).", "rev-vdW-DF2 single point of a molecule in the DFT code, with a search for lower electronic states, 2 runs (26 to 33 atoms): 32 to 74 s each on 16 vCPUs (AMD EPYC, Intel Xeon).", "optB88-vdW single point of a molecule in the DFT code, with a search for lower electronic states, 2 runs (26 to 33 atoms): 22 to 64 s each on 16 vCPUs (AMD EPYC, Intel Xeon).", "HSE06-D3(BJ) single point of a molecule in the DFT code, with a search for lower electronic states (33 atoms): 10 s on one H200.", "HSE06-D3(BJ) single point of a molecule in the DFT code, with a search for lower electronic states (26 atoms): 90 s on 16 vCPUs (AMD EPYC).", "rev-vdW-DF2 single points on 3 structures in the DFT code, with a search for lower electronic states (148 atoms): 371 s on 16 vCPUs (Intel Xeon).", "optB88-vdW single points on 3 structures in the DFT code, with a search for lower electronic states (148 atoms): 696 s on 16 vCPUs (Intel Xeon).", "HSE06-D3(BJ) single points on 3 structures in the DFT code, with a search for lower electronic states (148 atoms): 2,750 s on 16 vCPUs (Intel Xeon)."]}